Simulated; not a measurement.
{"formula": "Mg16WAl12", "space_group": "R3m", "property": "electric field gradients and quadrupole couplings", "method": {"name": "r²SCAN", "program": "dft", "known_error": "In our tests on 74 crystals, 83 quadrupole couplings of various elements lay typically 10% from the measured ones, and within 25% four times in five, though small ones can be far off."}, "notes": ["Spin–orbit coupling is left out, which can move the gradients at and beside W. In our tests it moved some heavy elements' by next to nothing, and Bi's in Bi₂Se₃ by over half."], "caution": "Some of these results are doubtful; see the notes after them.", "values": {"sites": null}, "structure": {"cell": {"a": 14.403, "c": 9.327}, "sites": [["Mg", "3a", 0, 0, 0], ["Mg", "9b", 0.0938, 0.9062, 0.4978], ["Mg", "9b", 0.1195, 0.8805, 0.895], ["Mg", "9b", 0.2021, 0.7979, 0.1238], ["Mg", "18c", 0.041, 0.3596, 0.3696], ["W", "3a", 0, 0, 0.2944], ["Al", "9b", 0.2063, 0.7937, 0.6138], ["Al", "9b", 0.27, 0.73, 0.386], ["Al", "18c", 0.0008, 0.1816, 0.1917]], "relaxed_in": "r²SCAN", "starting_structure": "a calculated one from the Alexandria database"}, "ground_state": {"method": "r²SCAN", "program": "dft", "energy_above_hull_meV_per_atom": 84, "magnetic_order": "none"}, "notes_on_the_results": {"notes": ["The gradients are for atoms at rest. Vzz is the tensor's principal value of largest size, in 10²¹ V/m², and η its asymmetry. C_Q is the size of eQVzz/h, for ²⁷Al, which has spin 5/2 and Q = +146.6 mb (Stone, IAEA, INDC(NDS)-0833, 2021). A site's number counts its element's sites in the structure's order. None is given as a value, since a gradient at Al didn't settle.", "At Al1, Vzz = −0.111 at 21° to its shortest bond (to Al) and η = 0.59, so ²⁷Al has C_Q = 0.393 MHz and its highest NQR line at 0.111 MHz. A coarser mesh of k-points changes it by 34%.", "The gradient at Al2 didn't settle, since its Vzz of about +0.13 changes by 0.04 on a coarser mesh of k-points.", "At Al3, Vzz = −1.84 towards a neighbouring W and η = 0.31, so ²⁷Al has C_Q = 6.52 MHz and its highest NQR line at 1.92 MHz.", "By Löwdin's projections, Al1's p orbital along the axis of Vzz holds 1.04 electrons, and the two across it 1.04 each on average; Al3's p orbital along the axis of Vzz holds 1.09 electrons, and the two across it 0.95 each on average. These counts move charge from anions to cations, so they compare only between sites with like neighbours, and to about 0.03 electron. In our tests an imbalance of under 0.2 electron followed the gradient poorly.", "Vzz at other sites: Mg1 −1.88, Mg2 −0.85, Mg3 +0.26, Mg4 −0.27, Mg5 −0.53, W +5.97.", "At another element's site that isn't called unsure, a coarser mesh of k-points may change the gradient by up to a quarter, or by 0.04 × 10²¹ V/m² where it is small."]}, "run_times": {"this_property": ["r²SCAN single point with electric field gradients, 2 runs (29 atoms): 16 s (5×5×5 k-mesh) and 28 s (6×6×6 k-mesh) on 16 vCPUs (Intel Xeon).", "r²SCAN single point (29 atoms, 6×6×6 k-mesh): 30 s on 16 vCPUs (Intel Xeon).", "Together these used 20 vCPU-minutes."]}}